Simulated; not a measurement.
{"formula": "K3Ir2H9", "space_group": "P6_3/mmc", "property": "Bader charges", "method": {"name": "r²SCAN, with Bader's analysis of the density", "program": "our DFT code", "known_error": "In our tests on over 100 crystals, our DFT code's and VASP's mean charges of an element differed by 0.01 e in the median, and by about 0.3 e at most, in perchlorates, where our DFT code's match a calculation with all the electrons."}, "notes": ["Sites are numbered by element in the order of the structure's list, and are given only where an element's atoms differ by 0.05 e or more.", "A Bader charge is not an oxidation state: in a salt it's usually smaller, and in an alloy it also counts how the atoms share the space.", "Our own script averages the atoms' charges, and gives any maximum of the density on a bond between two like atoms of a non-metal or metalloid to those atoms.", "The values leave out spin–orbit coupling.", "The remaining notes are on the crystal's structure and ground state.", "The gap in r²SCAN is typically 20 to 30% too narrow, by our tests.", "With spin–orbit coupling a gap in r²SCAN is usually too narrow, so it needn't be nearer the real one than the gap without."], "values": {"mean_charges_e": {"K": 0.83, "Ir": 0.12, "H": -0.3}, "charges_of_unlike_sites_e": {"H1": -0.35, "H2": -0.28}, "mean_basin_volumes_Å3": {"K": 21.7, "Ir": 21.5, "H": 10.0}}, "structure": {"cell": {"a": 5.681, "c": 14.492}, "sites": [["K", "2b", 0, 0, 0.25], ["K", "4f", "1/3", "2/3", 0.084], ["Ir", "4f", "1/3", "2/3", 0.6632], ["H", "6h", 0.5281, 0.0562, 0.25], ["H", "12k", 0.2094, 0.4188, 0.5908]], "relaxed_in": "r²SCAN", "starting_structure": "a calculated one from the Alexandria database"}, "ground_state": {"method": "r²SCAN", "program": "our DFT code", "energy_above_hull_meV_per_atom": 0, "magnetic_order": "none"}, "notes_on_the_results": {"notes": ["The basins leave out 2% of the cell, where the density is under 0.001 electrons per bohr³."]}, "run_times": {"this_property": ["Our DFT code, r²SCAN single point with Bader charges (28 atoms, 147 k-points): 31 s on 4 vCPUs (Intel Xeon)."]}}